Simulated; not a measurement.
{"property": "capture of carriers at a defect's level", "host": "silicon", "formula": "Si", "space_group": "Fd-3m", "defect": "Au on a site of Si next to an interstitial Si", "symbol": "Au_Si–Si_i", "level": "(0/-1)", "method": "Every value is calculated by DFT, and not measured, in our plane-wave PAW DFT code. Each is under its method's name: the screened hybrid HSE06; DD-r²SCAN, which is r²SCAN with a share of 1/ε∞ = 0.089 of unscreened exact exchange; the middle-range hybrid HISS; or plain r²SCAN, whose gap is too narrow. The cell has 216 sites, on r²SCAN's lattice, with a shifted 2×2×2 k-mesh and smooth cutoffs centred on 330 eV (HSE06 and HISS) and 420 eV (DD-r²SCAN and r²SCAN). Each charge's start came from a search of many sites, shapes and spins in r²SCAN and HSE06, on an earlier build. HSE06 relaxed those starts. To find two states that a downhill path joins, one charge's structure is then given the other charge and relaxed. Each method relaxed both states at those spins, and followed each along the line through the minima, with closed shells kept unpolarised. Lower electronic states were searched for at both minima's structures, and not at the other points. The points take a looser SCF tolerance than the default, which moved a test's energy by under 0.2 meV. Where the carrier leaves its orbital on the defect, the difference of the two curves is extended as a straight line. Levels have Kumagai and Oba's correction (Phys. Rev. B 89, 195205), and count from that method's own band edges. Cross-sections follow Alkauskas, Yan and Van de Walle (Phys. Rev. B 90, 075202), on each method's anharmonic curves. All take HSE06's electron–phonon coupling with the bands within 26 meV of the edge, uncorrected for the cell's charge, and a point charge's Sommerfeld factor at HSE06's harmonic mean mass. That analysis is by our own code. There is no spin–orbit coupling, dispersion term, vibrational entropy or narrowing of the gap by vibrations.", "lab_check": {"result": "This kind missed most of the marks that were set before it was compared with measurements. Only its levels passed. The figures are HSE06's, mostly for Si, Ge and GaN, and no gate oxide or silicon nitride was checked.", "levels": "Passed in HSE06 and DD-r²SCAN, and missed in the other two. 55 of 57 were found, and missed by 0.13 eV on average (10% of the gap), and by up to 0.67. DD-r²SCAN's missed by 0.13, HISS's by 0.18 and r²SCAN's by 0.28. Differences within a host missed by 0.14 eV, which is 90% of their mean size, though those over 0.2 eV had the right sign in 93% of pairs. The only three in oxides (Ga₂O₃ and ZnO) were all about 0.4 eV too shallow (34 to 71% of their depth). HSE06's gaps of GaN and AlN are 8% too narrow, and the other hybrids' 5 to 16% too wide. Oxides' gaps may be further off.", "relaxation_energies": "Missed. 20 were too large by 0.17 eV on average (53% of the measured mean), as an offset and not a factor, and the other hybrids' were larger still. In GaN about 0.07 eV of that comes from how the measured ones are defined. Changes within a host were good to 28%, and those over 0.1 eV had the right sign in 96% of pairs. Ten phonon energies were 37% too low, largely as they leave out the ions beyond the cell.", "light": "Missed. All 16 energies were too low, by 0.45 eV on average (17%; DD-r²SCAN's missed by 12% and HISS's by 11%) and by up to 1.3 in ZnO, though changes over 0.2 eV within a host all had the right sign. Ten widths in GaN were within 11% on average, but their order was unreliable.", "cross_sections": "Missed badly. 30 of 44 got a value. The 16 that release under three times their relaxation energy were off by a median factor of 10, and by up to 10⁵. The other 14 were off by a median factor of about 6,000, and by up to 10¹⁰ or more, nearly all too low, as were all 7 at attractive centres.", "barriers": "Missed. The cross-sections' own had a value for only 11, which missed by 0.02 eV on average, or as much as their size. Of the 16 classical barriers on the curves, 8 were under 0.1 eV, and the rest were 0.12 to 2.3 eV. So a high barrier or a small cross-section here doesn't show that the real capture is slow."}, "known_error": "A random sample, of 69 levels of 25 defects, was repeated in HSE06 in a cell about twice as large, at one k-point. In gaps over 2 eV the levels moved by 0.3% of the gap on average, the relaxation energies by 1.5% of their mean and the barriers by 5% of theirs. In narrower gaps those were 1.3%, 7% and 27%, the last mostly in a few cases. Cross-sections typically moved under twofold, but at worst by over 10⁵ (in Ge). By the later, fuller set of those repeats, about one in nine distances between the minima, and one in seven Huang–Rhys factors, moved by 10% or more. Searching 26 crossings in all coordinates changed their barriers by about 20% of their mean, and lowered 5 by over 0.1 eV. In a small cell, VASP's HSE06 repeated 172 sums of the two relaxation energies to 0.3% of their mean in the wider gaps, and to 0.5% in the narrower. In one more it ended in another electronic state, and was 55% higher. A barrier that rests on an extended curve is rough. Searching 61 defects again, with three times the random moves, found a lower state at 7 of their 183 stable charges (4%).", "definitions": "Q is the mass-weighted distance along the straight line from the higher charge's minimum (x = 0) to the lower's (x = 1). A charge's relaxation energy is its energy at the other's structure above its own minimum. Its phonon energy is from the cell's curvature along Q about that minimum, and its Huang–Rhys factor counts the phonons in its relaxation. A barrier on the curves is the least classical energy at which the two states meet, with the carrier at its band's edge. Tunnelling or a crossing off the line can make a real activation energy far lower, and a repulsive centre's field adds to it. Marcus's is (released − λ)²/4λ, for the mean relaxation energy λ, where the two are within twofold. A capture is inverted if it releases more than the final charge's relaxation energy. Light's energies are vertical ones, between the level and that band's edge. They're given where they lie in the gap and both charges keep the carrier on the defect, and don't show that it glows. A width is at half height, for a Gaussian. It takes one vibration along the line for all those in the cell, and so is narrower than they would give wherever soft and stiff ones both take part. A cross-section is for direct capture by many phonons alone, into one final structure, and is the coefficient over √(3kT/m), with the density-of-states mass. It leaves out capture through excited or hydrogen-like states, other vibrations, Auger capture and light, so a real one can be far larger. The carrier is taken to be in its band, though many oxides trap holes by themselves. A host's atom between the sites, with an empty site beside it, has sometimes just swung aside by about 1 Å, with its bonds whole. A small v is a vacancy.", "notes_with_values_in_HSE06_unless_they_name_another_method": ["Some of these results are doubtful; see the notes after them."], "band_gap_eV": {"HSE06": 1.14, "DD-r²SCAN": 1.15, "HISS": 1.42, "r²SCAN": 0.77}, "level_above_valence_band_eV": {"HSE06": 1.14, "DD-r²SCAN": 1.07, "HISS": 1.42, "r²SCAN": 0.78}, "distance_between_the_minima_u½Å": {"HSE06": 0.24, "DD-r²SCAN": 0.24, "HISS": 0.23, "r²SCAN": 0.23}, "longest_move_of_an_atom_Å": {"HSE06": 0.01, "DD-r²SCAN": 0.01, "HISS": 0.01, "r²SCAN": 0.01}, "states": [{"charge": 0, "net_spin_μB": 1, "structure_in_HSE06": "One Au lies between the sites, with 10 Si at 2.50 to 2.78 Å.", "relaxation_energy_eV": {"HSE06": 0.01, "DD-r²SCAN": 0.01, "HISS": 0.01, "r²SCAN": 0.01}, "phonon_energy_meV": {"HSE06": 33, "DD-r²SCAN": 34, "HISS": 36, "r²SCAN": 33}, "Huang_Rhys_factor": {"HSE06": 0.23, "DD-r²SCAN": 0.24, "HISS": 0.23, "r²SCAN": 0.2}}, {"charge": -1, "net_spin_μB": 0, "structure_in_HSE06": "One Au lies between the sites, with 10 Si at 2.50 to 2.77 Å.", "relaxation_energy_eV": {"HSE06": 0.01, "DD-r²SCAN": 0.01, "HISS": 0.01, "r²SCAN": 0.01}, "phonon_energy_meV": {"HSE06": 33, "DD-r²SCAN": 33, "HISS": 35, "r²SCAN": 33}, "Huang_Rhys_factor": {"HSE06": 0.23, "DD-r²SCAN": 0.23, "HISS": 0.22, "r²SCAN": 0.2}}], "electron_capture": {"reaction": "Au_Si–Si_i(0) + e⁻ → Au_Si–Si_i(-1)", "centre": "neutral", "energy_released_eV": {"HSE06": 0.0, "DD-r²SCAN": 0.08, "HISS": 0.01, "r²SCAN": -0.01}, "barrier_on_the_curves_eV": {"HSE06": 0.0, "DD-r²SCAN": 0.18, "HISS": 0.0, "r²SCAN": 0.01}, "Marcus's_barrier_eV": {"HSE06": 0.0, "DD-r²SCAN": 0.15, "HISS": 0.0, "r²SCAN": 0.01}, "emitted_light_eV": {"DD-r²SCAN": 0.07}, "its_width_at_0_K_eV": {"DD-r²SCAN": 0.04}, "absorbed_light_that_frees_the_carrier_eV": {"DD-r²SCAN": 0.08}, "no_cross_section": "No usable electron–phonon coupling was obtained."}, "hole_capture": {"reaction": "Au_Si–Si_i(-1) + h⁺ → Au_Si–Si_i(0)", "centre": "attractive", "energy_released_eV": {"HSE06": 1.14, "DD-r²SCAN": 1.07, "HISS": 1.42, "r²SCAN": 0.78}, "barrier_on_the_curves_eV": {"HSE06": "over 2.5", "DD-r²SCAN": "over 2.5", "HISS": "over 2.5", "r²SCAN": "over 2.5"}, "Marcus's_barrier_eV": {"HSE06": "over 2.5", "DD-r²SCAN": "over 2.5", "HISS": "over 2.5", "r²SCAN": "over 2.5"}, "emitted_light_eV": {"HSE06": 1.13, "DD-r²SCAN": 1.06, "HISS": 1.41, "r²SCAN": 0.77}, "its_width_at_0_K_eV": {"HSE06": 0.04, "DD-r²SCAN": 0.04, "HISS": 0.04, "r²SCAN": 0.04}, "absorbed_light_that_frees_the_carrier_eV": {"DD-r²SCAN": 1.08}, "doubts_on_the_cross_section": "In HSE06 the capture releases over three times its relaxation energy, where one vibration gives far too little, and other routes usually take over. An attractive centre often captures much faster through its hydrogen-like states.", "direct_multiphonon_cross_section_at_300_K_cm²": {"HSE06": "under 1e-24", "DD-r²SCAN": "under 1e-24", "HISS": "under 1e-24", "r²SCAN": "under 1e-24"}, "in_HSE06": {"coupling_eV_per_u½Å": 0.0017, "coupling_taken_at": "Au_Si–Si_i(0)", "Sommerfeld_factor_at_300_K": 6.9}}, "agreement_between_methods": {"the_level_lies": {"in the gap's upper half": "HSE06, DD-r²SCAN and HISS", "outside the gap": "r²SCAN"}, "the_lower_barrier_on_the_curves_is": {"the electron's": "HSE06, DD-r²SCAN, HISS and r²SCAN"}, "the_electron's_capture_is": {"not inverted": "HSE06, HISS and r²SCAN", "inverted": "DD-r²SCAN"}, "the_hole's_capture_is": {"inverted": "HSE06, DD-r²SCAN, HISS and r²SCAN"}, "range_of_λ_among_the_hybrids_as_percent_of_its_mean": 5}, "atoms_in_HSE06": {"orbital_that_takes_the_carrier": "By Löwdin's projections at x = 0.5 and one k-point, which can make like atoms differ, it has 17% on Au1 (mostly s), and 19% on the half of the atoms that is furthest from the defect.", "bonds_and_near_distances_that_change_most_Å_from_0_to_-1": ["Si7–Au1 2.775 → 2.764", "Si10–Au1 2.776 → 2.769", "Si9–Au1 2.776 → 2.768", "Si6–Au1 2.774 → 2.768", "Si5–Au1 2.774 → 2.767", "Si2–Si8 2.437 → 2.432"], "columns": "atom | place at x = 0, in Å from the defect's middle | move to x = 1, in Å | moments at x = 0 and 1, in μB", "nearest_atoms": ["Au1 | 0.00 0.00 0.00 | 0.00 0.00 0.00 | 0.12 0.00", "Si1 | 1.44 -1.44 -1.44 | 0.00 0.00 0.00 | 0.03 0.00", "Si2 | 1.44 1.44 1.44 | 0.00 0.00 0.00 | 0.03 0.00", "Si3 | -1.44 -1.44 1.44 | 0.00 0.00 0.00 | 0.03 0.00", "Si4 | -1.44 1.44 -1.44 | 0.00 0.00 0.00 | 0.03 0.00", "Si5 | 2.77 0.00 0.00 | -0.01 0.00 0.00 | 0.02 0.00", "Si6 | 0.00 0.00 -2.77 | 0.00 0.00 0.01 | 0.02 0.00", "Si7 | 0.00 -2.77 0.00 | 0.00 0.01 0.00 | 0.02 0.00", "Si8 | 0.00 2.77 0.00 | 0.00 -0.01 0.00 | 0.02 0.00", "Si9 | 0.00 0.00 2.78 | 0.00 0.00 -0.01 | 0.02 0.00", "Si10 | -2.78 0.00 0.00 | 0.01 0.00 0.00 | 0.02 0.00", "Si11 | -1.37 4.10 1.37 | 0.01 0.00 -0.01 | 0.01 0.00", "Si12 | -2.73 -2.72 -2.72 | 0.00 0.01 0.00 | 0.00 0.00", "Si13 | -2.73 2.72 2.72 | 0.01 0.00 -0.01 | 0.00 0.00"]}, "curves_in_HSE06": {"columns": "x | Q in u½Å | the cell's energy in eV above its own minimum, of Au_Si–Si_i(0) | of Au_Si–Si_i(-1). Brackets mark a point that the curve leaves out, as one charge's electrons are changing their state there or before it, and a dash one that wasn't obtained.", "points": ["-18.50 | -4.48 | 2.599 | (2.800)", "-13.56 | -3.28 | 1.399 | 1.566", "-8.87 | -2.15 | 0.599 | 0.721", "-4.28 | -1.04 | 0.140 | 0.207", "0.00 | 0.00 | 0.000 | 0.007", "0.50 | 0.12 | 0.002 | 0.002", "1.00 | 0.24 | 0.008 | 0.000", "5.33 | 1.29 | 0.217 | 0.140", "9.96 | 2.41 | 0.759 | 0.601", "14.66 | 3.55 | 1.648 | 1.401", "19.58 | 4.74 | 2.947 | 2.601"]}, "host_crystal": {"primitive_cell_Å": ["0.0000 2.7221 -2.7221", "-2.7221 -2.7221 0.0000", "0.0000 2.7221 2.7221"], "supercell_matrix": [[-3, -6, -3], [-3, 0, 3], [-3, 0, -3]], "nearest_image_Å": 16.3, "means_over_directions_in_HSE06": {"optical_permittivity": 11.22, "static_permittivity": 11.2}, "masses_of_one_band_and_valley_in_HSE06": {"electron": {"density_of_states": 0.32, "harmonic_mean": 0.26}, "hole": {"density_of_states": 0.57, "harmonic_mean": 0.22}}}, "notes_on_the_results": {"notes_with_values_in_HSE06_unless_they_name_another_method": ["In Au_Si–Si_i(0), Au has left its site.", "Au_Si–Si_i(0) is never the lowest charge if another defect of the same atoms counts at +1 (a negative U), by at least 0.01 eV: +1 and -1 are equal at 0.94 eV from the valence band's edge.", "This Au_Si–Si_i(-1) lies 0.21 eV above the lowest that was found at that charge, and so is metastable. The level between the two charges' lowest states is at 0.93 eV from the valence band's edge.", "In Au_Si–Si_i(-1), Au has left its site.", "In r²SCAN the level lies outside the gap, so one of the two charges would give up its carrier to a band."]}, "run_times": ["HSE06 relaxation and search for lower electronic states in our DFT code, 4 runs (217 atoms): 28 to 49 s each on one H100.", "HSE06 in our DFT code: both charges' relaxations, the points of both curves, and the searches for lower electronic states (217 atoms): 321 s on one H100.", "HSE06 relaxation of the perfect supercell, and band edges in the primitive cell, in our DFT code (216 atoms): 14 s on one H100.", "HSE06 electron–phonon couplings with the band edges in our DFT code (217 atoms): 265 s on one H100.", "DD-r²SCAN in our DFT code: both charges' relaxations, the points of both curves, and the searches for lower electronic states (217 atoms): 499 s on one H100.", "DD-r²SCAN relaxation of the perfect supercell, and band edges in the primitive cell, in our DFT code (216 atoms): 18 s on one H100.", "HISS in our DFT code: both charges' relaxations, the points of both curves, and the searches for lower electronic states (217 atoms): 304 s on one H100.", "HISS relaxation of the perfect supercell, and band edges in the primitive cell, in our DFT code (216 atoms): 37 s on one H200.", "r²SCAN in our DFT code: both charges' relaxations, the points of both curves, and the searches for lower electronic states (217 atoms): 6,616 s on 32 vCPUs (Intel Xeon).", "r²SCAN relaxation of the perfect supercell, and band edges in the primitive cell, in our DFT code (216 atoms): 38 s on 32 vCPUs (AMD EPYC)."]}